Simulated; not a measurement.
{"formula": "Ba12As5N2", "space_group": "C2/m", "property": "Bader charges", "method": {"name": "r²SCAN+rVV10, with Bader's analysis of the density", "program": "our DFT code", "known_error": "In our tests on over 100 crystals, our DFT code's and VASP's mean charges of an element differed by 0.01 e in the median, and by about 0.3 e at most, in perchlorates, where our DFT code's match a calculation with all the electrons."}, "notes": ["Sites are numbered by element in the order of the structure's list, and are given only where an element's atoms differ by 0.05 e or more.", "A Bader charge is not an oxidation state: in a salt it's usually smaller, and in an alloy it also counts how the atoms share the space.", "Our own script averages the atoms' charges, and gives any maximum of the density on a bond between two like atoms of a non-metal or metalloid to those atoms.", "The remaining notes are on the crystal's structure and ground state.", "r²SCAN+rVV10 can choose the wrong magnetic order, or give one to a crystal that really has none."], "caution": "The crystal's structure or ground state is in some doubt; see the notes after the results.", "values": {"mean_charges_e": {"Ba": 1.14, "As": -1.95, "N": -1.86}, "charges_of_unlike_sites_e": {"Ba1": 0.84, "Ba2": 1.2, "Ba3": 1.24, "Ba4": 1.18}, "mean_basin_volumes_Å3": {"Ba": 35.4, "As": 50.6, "N": 21.6}, "electrons_outside_the_atoms_per_formula_unit": 0.26}, "structure": {"cell": {"a": 17.881, "b": 8.26, "c": 10.299, "beta": 106.43}, "sites": [["Ba", "4i", 0.0068, 0, 0.325], ["Ba", "4i", 0.4983, 0, 0.3144], ["Ba", "8j", 0.1479, 0.2539, 0.0707], ["Ba", "8j", 0.1638, 0.2566, 0.5859], ["As", "2a", 0, 0, 0], ["As", "4i", 0.304, 0, 0.1505], ["As", "4i", 0.3146, 0, 0.659], ["N", "4h", 0, 0.2474, 0.5]], "relaxed_in": "r²SCAN+rVV10", "starting_structure": "a calculated one from the Alexandria database"}, "ground_state": {"method": "r²SCAN+rVV10", "program": "our DFT code", "energy_above_hull_meV_per_atom": 68, "magnetic_order": "ferromagnetic", "kind_of_order_is_decided_in_this_method": false}, "notes_on_the_results": {"notes": ["The density has maxima away from the nuclei, whose 0.26 electrons per formula unit belong to no atom.", "The remaining notes are on the crystal's structure and ground state.", "In r²SCAN+rVV10, a gap as narrow as this crystal's is often half the real one, or less."]}, "run_times": {"this_property": ["Our DFT code, r²SCAN+rVV10 single point with Bader charges (19 atoms, 135 k-points, spin-polarised): 6.4 min on 16 vCPUs (Intel Xeon)."]}}